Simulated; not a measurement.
{"formula": "Ni12Sn3Si", "space_group": "P4/mmm", "property": "magnetic ground state among collinear orders", "method": {"name": "r²SCAN", "program": "dft", "known_error": "On metals of V to Ni other than oxides and halides in our tests, it told rightly whether a magnet has a net moment or is an antiferromagnet in 82 of 96, made strong magnets' net moments 14% too large on average, and gave moments to 13 of 22 that have no magnetic order. Its competing phases and elements may have used any of our builds. Put on one zero, their energies agreed within 0.13 meV per atom in nine of ten, but about one magnetic run in fifty ended in another state."}, "notes": ["The moments are spins alone, and a site's is that within a sphere whose radius is about 0.4 of its atom's shortest bond.", "A label such as Ni2 counts that element's sites, in the structure's order.", "The values with spin–orbit coupling rest on a further run, with no atom moved and the spins started along c. All the others leave it out.", "Moments that are too large can reverse the polarisation's sign, as they do in iron.", "In our tests r²SCAN made most magnetic metals' net moments too large, a few by over half. A weak moment can be several times too large, and even a large one may not be real."], "caution": "Some of these results are doubtful; see the notes after them.", "structure": {"cell": {"a": 3.647, "c": 14.448}, "sites": [["Ni", "1a", 0, 0, 0], ["Ni", "1b", 0, 0, 0.5], ["Ni", "2g", 0, 0, 0.2587], ["Ni", "4i", 0, 0.5, 0.1292], ["Ni", "4i", 0, 0.5, 0.3896], ["Sn", "1c", 0.5, 0.5, 0], ["Sn", "2h", 0.5, 0.5, 0.258], ["Si", "1d", 0.5, 0.5, 0.5]], "relaxed_in": "r²SCAN", "starting_structure": "a calculated one from the Alexandria database"}, "values": {"magnetic_order": "ferromagnetic", "kind_of_order_is_decided_in_this_method": false, "net_moment_μB_per_formula_unit": 0.59, "magnetisation_T": 0.036, "site_moments_μB": {"Ni2": 0.25, "Ni3": 0.04, "Ni5": 0.08}, "spin_polarisation_at_fermi_level_percent": -46, "with_spin_orbit": {"sizes_of_spin_moments_μB": {"Ni": {"from": 0.01, "to": 0.24}}, "net_spin_moment_μB_per_formula_unit": 0.58}, "without_it_on_the_same_k_points": {"sizes_of_spin_moments_μB": {"Ni": {"from": 0.01, "to": 0.24}}, "net_spin_moment_μB_per_formula_unit": 0.59}, "list_of_orders": [{"order": "parallel spins", "energy_meV_per_magnetic_atom": 0}, {"order": "spins opposed in all of the Ni2–Ni2 pairs at 14.45 Å", "energy_meV_per_magnetic_atom": 0.3}, {"order": "no moments", "energy_meV_per_magnetic_atom": 11.2}]}, "ground_state": {"method": "r²SCAN", "program": "dft", "energy_above_hull_meV_per_atom": 13}, "notes_on_the_results": {"notes": ["By their coarse meshes of k-points, the list's energies can be several meV off.", "The polarisation is averaged over about 0.1 eV, and is negative since it favours the minority spin.", "The magnetic order is undecided, since the lowest states are too close to rank with confidence. One of them has opposed spins and no net moment, and the values are for another. DFT often gives a metal weak moments that the real one lacks, so this one's may not be real.", "This is the lowest state found from ten collinear starts. The list's distances and energies, per magnetic atom, are from rougher runs with fewer k-points, on the structure relaxed from parallel spins. With the full k-points, and relaxed only where that promised a gain, the best other state lies 0.3 meV per magnetic atom higher. The atoms that count as magnetic here are 1/12 of the Ni."]}}